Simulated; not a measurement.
{"formula": "KTl2USe4", "space_group": "P2/m", "property": "magnetic ordering temperature, exchange couplings and magnons", "method": {"name": "r²SCAN+rVV10 fit to collinear orders' energies, with a classical Monte Carlo", "program": "The DFT code and UppASD 6.0.2", "known_error": "Our tests had too few crystals with such spins to give its error."}, "notes": ["These values belong to the calculated collinear order, which may well not be the real one, and another order would have others.", "The couplings are from the energies of collinear orders, with the relaxed crystal held. 14 runs were made, in cells of up to 32 atoms. The k-meshes have 20 to 48 points.", "The Curie–Weiss temperature is much rougher than an ordering temperature, and can have the wrong sign where couplings compete.", "With the same couplings, quantum spins S would have mean-field and Curie–Weiss temperatures (S + 1)/S times as large as these classical ones.", "The remaining notes are on the crystal's structure and ground state.", "A partly filled 5f shell has several states in r²SCAN, and a calculation can end in one that is up to 0.1 eV per atom above the lowest, with another gap and another ranking of the magnetic orders.", "The ground state's moments on uranium are the spins alone, without the orbital moments that spin–orbit coupling brings. The real moments on uranium, and their order, may be quite different, or they may vanish.", "r²SCAN puts the filled 5f levels of uranium too high and the empty ones too low, so the real gap may be much wider than r²SCAN's.", "The ground state's two gaps alone don't show whether spin–orbit coupling has inverted the bands.", "With spin–orbit coupling a gap in r²SCAN+rVV10 is usually too narrow, unless the bands are inverted, so it needn't be nearer the real one than the gap without.", "r²SCAN+rVV10 can choose the wrong magnetic order, or give one to a crystal that really has none."], "caution": "Some of these results are doubtful; see the notes after them.", "values": {"neel_temperature_K": null}, "structure": {"cell": {"a": 7.682, "b": 4.265, "c": 7.85, "beta": 107.77}, "sites": [["K", "1a", 0, 0, 0], ["Tl", "1f", 0, 0.5, 0.5], ["Tl", "1g", 0.5, 0, 0.5], ["U", "1e", 0.5, 0.5, 0], ["Se", "2m", 0.2942, 0, 0.7914], ["Se", "2n", 0.2903, 0.5, 0.2163]], "relaxed_in": "r²SCAN+rVV10", "starting_structure": "a calculated one from the Alexandria database"}, "ground_state": {"method": "r²SCAN+rVV10", "program": "dft", "energy_above_hull_meV_per_atom": 45, "magnetic_order": "antiferromagnetic"}, "notes_on_the_results": {"notes": ["Those differ slightly, which adds to the error of any difference between the runs, and can by itself fail a check.", "The fit is too poor for any of the figures below to be given as a value. Such a misfit comes from couplings of more than two spins, from orbitals that are filled differently in different orders, or from longer couplings than could be fitted.", "They are fitted to E = −Σ J e·e over pairs of unit vectors, so a positive J favours parallel spins. There are 4 couplings, out to 8.5 Å, which take in those of longer bonds. Of the couplings, 2 are too small to tell from none, and taken as none. The fit misses the energies by 1.6 meV per spin, where those energies span 20 meV per spin. The spins are U 1.0 μB, as their shares of the net moment when all are parallel. Spin–orbit coupling is left out, and the functional describes the f moments of U badly, so what follows may be far from the truth.", "The chief couplings in meV, each with the first atom's number of such neighbours and how their spins lie: U–U −7.76 (2 at 4.26 Å, opposed), −1.53 (2 at 7.68 Å, parallel).", "All of one atom's couplings add up to: U +12.5 meV. In such a sum each counts as positive where it favours this order. In the model, parallel spins lie 16 meV per spin above this order, with the structure held.", "Cooled in UppASD, the model ends in a spiral or canted state, 3.1 meV per spin below this order. That gain is 33.0% of the cooled state's energy. In that state the U–U pairs at 7.68 Å that are parallel in this order have a mean cosine of −1.00. The gain is under twice what the fit misses its own energies by, so it doesn't show which state is really lower.", "In a classical Monte Carlo (UppASD) the cooled state orders at 23 K, against 72 K in mean field. That state isn't the collinear order that was calculated. In one direction its order has next to no stiffness, since its layers or chains are hardly coupled or since couplings cancel, and a lone layer or chain of such spins never quite orders. So the Monte Carlo's figure is only an estimate: the temperature at which the order spreads across the finite sample that was simulated, or across one of its layers. Whether and where the real crystal orders would depend on its anisotropy and on quantum fluctuations, which are left out. The Curie–Weiss temperature is −72 K for these classical spins."]}, "run_times": {"this_property": ["r²SCAN+rVV10 single point, 12 runs (spin-polarised): from 9 s (16 atoms, 48 k-points) to 31 s (32 atoms, 20 k-points) on 16 vCPUs, summing to 3.5 min.", "r²SCAN+rVV10 single point, 2 runs (16 atoms, 40 k-points, spin-polarised): 36 s to 1.7 min each on 16 vCPUs.", "UppASD, classical Heisenberg Monte Carlo temperature scan with the model's ground state (2 spins and 4 couplings per cell, supercells of some thousands of spins): 54 s on 16 vCPUs (AMD EPYC).", "Together these used 1.8 vCPU-hours."]}}